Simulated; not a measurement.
{"formula": "Nd3Co11B4", "space_group": "P6/mmm", "property": "Bader charges", "method": {"name": "r²SCAN, with Bader's analysis of the density", "program": "our DFT code", "known_error": "In our tests on ten compounds of lanthanides with 4f in the core, our DFT code's charge on the lanthanide was 0.03 to 0.08 e higher than VASP's, and no other element's differed by more."}, "notes": ["Sites are numbered by element in the order of the structure's list, and are given only where an element's atoms differ by 0.05 e or more.", "A Bader charge is not an oxidation state: in a salt it's usually smaller, and in an alloy it also counts how the atoms share the space.", "Our own script averages the atoms' charges, and gives any maximum of the density on a bond between two like atoms of a non-metal or metalloid to those atoms.", "Electrons between the atoms, as in an electride, count as an atom's unless the density has a maximum there.", "The remaining notes are on the crystal's structure and ground state.", "Nd is calculated as trivalent, with its 4f electrons held in the core, so their moment and levels are left out. Its PAW file is pslibrary's, regenerated with an added f projector that was set by agreement with VASP.", "r²SCAN puts the magnetic metals Cr, Fe and Co too low in energy beside many of their compounds, so one that has been made can seem unstable, most of all where that element is among its competing phases.", "r²SCAN can give a metal moments that are too large, or that the real one lacks, and can choose the wrong order."], "structure": {"cell": {"a": 5.129, "c": 9.666}, "sites": [["Nd", "1a", 0, 0, 0], ["Nd", "2e", 0, 0, 0.344], ["Co", "2c", "1/3", "2/3", 0], ["Co", "3g", 0.5, 0, 0.5], ["Co", "6i", 0.5, 0, 0.2014], ["B", "4h", "1/3", "2/3", 0.3517]], "relaxed_in": "r²SCAN", "starting_structure": "a measured one from the Crystallography Open Database"}, "values": {"mean_charges_e": {"Nd": 1.42, "Co": -0.2, "B": -0.52}, "charges_of_unlike_sites_e": {"Co1": -0.21, "Co2": -0.15, "Co3": -0.22}, "mean_basin_volumes_Å3": {"Nd": 17.0, "Co": 12.3, "B": 8.5}}, "ground_state": {"method": "r²SCAN", "program": "our DFT code", "energy_above_hull_meV_per_atom": 73, "magnetic_order_without_4f_moments": "ferromagnetic"}, "run_times": {"this_property": ["Our DFT code, r²SCAN single point with Bader charges (18 atoms, 600 k-points, spin-polarised): 65 s on 16 vCPUs (AMD EPYC)."]}}